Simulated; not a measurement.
{"subject": "Si with In on 1.56% of the Si sites (7.7×10²⁰ cm⁻³)", "series": ["Dopants on 1.56% of the Si sites of Si (7.7×10²⁰ cm⁻³)", "In in Si"], "host": {"name": "Si", "space_group": "Fd-3m", "conventional_vectors_ang": {"a": [5.444, 0.0, 0.0], "b": [0.0, 5.444, 0.0], "c": [0.0, 0.0, 5.444]}, "about": "Its lattice was relaxed beforehand in our DFT code, with r²SCAN.", "conduction_edge_at": "0.83 of the way from Γ to X", "valence_edge_at": "Γ"}, "cell": {"about": "One neutral dopant in a periodic cell with the undoped lattice, so the dopants form an ordered array, all of them substitutional, with no pairs, clusters or compensating defects. It doesn't show whether so much can be dissolved, or how much of it would be active in a real sample. In particular, one neutral dopant can't form a negative DX centre by taking another's electron.", "formula": "Si63In", "nearest_dopants_apart_ang": 10.9, "vectors_ang": [[10.889, 0.0, 0.0], [0.0, 10.889, 0.0], [0.0, 0.0, 10.889]]}, "structure": {"method": "r²SCAN in VASP 6.6.1 (our patched build), on a k-mesh of 3×3×3, through Γ, with our own optimiser. PBEsol first relaxed 6 starts with no symmetry in a cell of 64 atoms: the dopant on its site, with its neighbours moved out or in, with a bond broken in either of two ways, and shaken. r²SCAN then relaxed the lowest few there, each with the symmetry that it nearly had, and the best once more with no symmetry and a bond stretched. A form with less symmetry is taken only if it's lower by about 0.03 eV. In r²SCAN, a dopant whose valence differs from the replaced atom's began with a moment, and unless one is given lost it, or was lower without it. A hybrid's own relaxation, which wasn't run, might trap a carrier that this leaves free.", "site": "Si site, beside 4 Si", "point_group": "-43m", "keeps_the_site's_symmetry": true, "dopant's_move_ang": 0.0, "bonds_ang": ["Si 2.518", "Si 2.518", "Si 2.518", "Si 2.518"], "the_replaced_atom's_bonds_ang": ["Si 2.357", "Si 2.357", "Si 2.357", "Si 2.357"], "atoms_near_the_dopant_ang": ["In 0.000 0.000 0.000", "Si -1.454 -1.454 -1.454", "Si -1.454 1.454 1.453", "Si 1.454 -1.454 1.453", "Si 1.454 1.454 -1.454", "Si -0.009 2.745 2.745", "Si 0.009 2.745 -2.745", "Si 0.009 -2.745 2.745", "Si -0.009 -2.745 -2.745", "Si 2.745 -0.009 2.745", "Si 2.745 0.009 -2.745", "Si 2.745 2.745 -0.009", "Si 2.745 -2.745 0.009", "Si -2.745 0.009 2.745", "Si -2.745 -0.009 -2.745", "Si -2.745 2.745 0.009", "Si -2.745 -2.745 -0.009"]}, "lattice_strain": {"method": "r²SCAN in VASP 6.6.1 (our patched build): the doped cell's stress, less the undoped cell's and corrected for the plane waves' cutoff and the forces left on its atoms, over the host's stiffness. This is the strain that would free the cell, to first order, averaged over the dopant's orientations. It includes the free carriers' own effect. The bands below are at the undoped lattice, and the gap's further change is the undoped host's under this strain, in r²SCAN.", "known_error": "Against measured lattices, for 17 dopants in Si, Ge, diamond, GaAs, GaSb and two oxides, the median error in the strain over the dopants' density was 0.25 Å³, or 9%, with every sign right, which passed our check. In those oxides, Nb's in SrTiO₃ was 1% too large, and Sn's in In₂O₃ 37% too small. It has no layered host.", "mean_linear_strain_percent": 0.304, "linear_strain_over_the_dopants'_density_ang3": 3.93, "gap's_further_change_eV": 0.016}, "bands": {"method": "Each method is a self-consistent run in VASP 6.6.1 (our patched build) on the structure above, with a Gaussian smearing of 0.08 eV and no spin–orbit coupling. Our own script unfolds its orbitals by projecting them on the host's Bloch states. A doped cell's band edge is where most of the weight of the host's edge state has gone, so the dopant's own states may lie in the gap beyond it. Where the dopant splits degenerate states, an edge or valley is the mean of those that fold onto one k-point of the cell. Changes are from the same cell with no dopant, and an edge's own shift is against the mean potential at the cores of the host's atoms beyond the dopant's neighbours. A share on an atom is that of the weight within all the atoms' spheres. Carriers count as free where over half of their orbital (or 35%, if that gives a whole number of them) lies on the host's few states nearest the edge, or nearly all on its nearest dozen, and the edge itself holds some. Two filled orbitals that share one such state evenly count as one. The plane waves reach 330 eV, with the PAW files In_d_GW and Si_GW. The undoped host's Fermi surface for that many carriers comes from fine k-meshes of its primitive cell, in the same method, at 0 K, and gives the rigid bands' values. The unfolded band's shift and slope at 4 pairs of k-points then give the values with the dopant, and those with the same carriers in a uniform background in its place. Those points lie away from the array's Bragg planes, on HSE06's surface for the nearest of 0.5, 1, 2 or 3 carriers in the cell. An ordered array also slows an orbital just by mixing in the host's states that it folds nearby, as a random alloy wouldn't. So the slope is divided by that which the same mixture of up to 14 of the nearest would have in the rigid bands. The Fermi level and the edges keep the array's repulsion between those states, except among nearly level ones, whose mean is taken. The optical mass is ne²/ε₀ωp², with ωp unscreened, so a measured plasma edge lies lower by about √ε∞. It has no enhancement by phonons. None of these functionals has the carriers' dynamical screening, which narrows a real doped crystal's gap, and only the hybrid has part of their exchange. The array folds host states near the valence edge onto each other, and the dopant's self-consistent potential mixes them. The scattering potential is the root-mean-square matrix element between those that first become nearly level, about 0.29 eV from the edge and 0.58 Å⁻¹ apart, times the cell's volume. Where a second band is nearly level at the same wavevector, the mean includes the element with it too, which may be zero by symmetry. In the Born approximation the rate of scattering between them goes as its square. It isn't a mobility, and says nothing of scattering between other states. It's left out where the dopant mixes them strongly with further levels.", "known_error": "The masses missed our check against measured plasma energies: for 10 pairs of host and dopant, HSE06's median error was 32%, and the meta-GGAs' 19 to 34%. In HSE06, Mo in In₂O₃ got no mass, and counts as a miss. P in Ge was within 1%, Sn in In₂O₃ about 10% too light, C in GaAs 45% too heavy, and Nb in SrTiO₃ 65% too light. Two labs' masses for Al in ZnO themselves differ by a factor of 1.8. The rise of the absorption edge, or of the Fermi level over the valence edge, missed our check: for 10 donors in oxides and GaN, HSE06's was always above the measured one, by a median of 0.24 eV, or 82%, and the meta-GGAs' by 0.23 to 0.29 eV. It had the right order in 39 of the 41 pairs of one lab's samples that differ by over 0.05 eV. The gap's narrowing by carriers missed our check: for Si in β-Ga₂O₃ and Zn in GaAs, HSE06 gave only about 12% of that inferred from measurements, and the meta-GGAs about 5%. In our tests on F in ZnO and Al in Si, a cutoff of 620 eV with finer grids moved the meta-GGAs' change of gap, Fermi level and mass by at most 1%. For Al in 54 atoms of Si, a finer k-mesh moved HSE06's by 3%, 1% and under 1%. The array's shape matters. For 147 dopants in two shapes of cell, scaled to one concentration, r²SCAN's change of gap differed by a median of 0.012 eV (28% of it), and for one in ten by over 0.04 eV, or more than its own size. Between two shapes of cell, for 120 donors and acceptors in r²SCAN, the dopant's effect on the Fermi level differed by a median of 0.006 eV (2% of its depth), and for one in ten by over 0.04 eV (9%). Its effect on the mass differed by under 4% of the mass for nine in ten.", "HSE06, a screened hybrid": {"k_mesh": "2×2×2, shifted off Γ", "spin": "It was run without spin.", "outcome": "Each dopant gives 1 free hole to the host's valence band, or 7.7×10²⁰ cm⁻³.", "undoped_gap_eV": 1.142, "gap_change_eV": -0.176, "conduction_edge": {"shift_eV": 0.048, "weight_kept_percent": 98, "on_the_dopant_percent": 1.6}, "valence_edge": {"shift_eV": 0.224, "weight_kept_percent": 83, "on_the_dopant_percent": 8.6, "split_between": [{"shift_eV": -0.66, "weight_percent": 15}, {"shift_eV": 0.224, "weight_percent": 83}]}, "free_holes": {"with_the_dopant": {"fermi_level_below_the_valence_edge_eV": 0.229, "fermi_level_below_the_conduction_edge_eV": 1.195, "optical_mass_in_electron_masses": 0.375, "unscreened_plasma_energy_eV": 1.69}, "undoped_in_a_uniform_background": {"gap_change_eV": -0.007, "fermi_level_below_the_valence_edge_eV": 0.259, "optical_mass_in_electron_masses": 0.362, "unscreened_plasma_energy_eV": 1.72}, "undoped_with_rigid_bands": {"fermi_level_below_the_valence_edge_eV": 0.254, "optical_mass_in_electron_masses": 0.364, "unscreened_plasma_energy_eV": 1.71, "states_at_the_fermi_level_per_eV_cm3": 4.7e+21}}, "band_at_the_fermi_surface": {"slope_over_the_undoped_band's": 0.97, "at_each_pair_of_k_points": [0.95, 0.98, 0.98, 0.96], "with_only_the_seven_nearest_put_down_to_the_array": 0.89, "with_the_array's_own_slowing": 0.83, "weight_kept_percent": 71, "on_the_dopant_percent": 10.0, "mostly_in_its_shell": "p", "on_the_replaced_atom_when_undoped_percent": 1.6}, "scattering_potential_for_holes_eV_ang3": 130.0}, "r²SCAN, a meta-GGA": {"k_mesh": "6×6×6, shifted off Γ", "spin": "It was started with a moment, and lost it.", "outcome": "Each dopant gives 1 free hole to the host's valence band, or 7.7×10²⁰ cm⁻³.", "undoped_gap_eV": 0.779, "gap_change_eV": -0.146, "conduction_edge": {"shift_eV": 0.052, "weight_kept_percent": 98, "on_the_dopant_percent": 1.7}, "valence_edge": {"shift_eV": 0.198, "weight_kept_percent": 83, "on_the_dopant_percent": 8.7, "split_between": [{"shift_eV": -0.649, "weight_percent": 15}, {"shift_eV": 0.198, "weight_percent": 83}]}, "free_holes": {"with_the_dopant": {"fermi_level_below_the_valence_edge_eV": 0.231, "fermi_level_below_the_conduction_edge_eV": 0.864, "optical_mass_in_electron_masses": 0.373, "unscreened_plasma_energy_eV": 1.69}, "undoped_in_a_uniform_background": {"gap_change_eV": 0.016, "fermi_level_below_the_valence_edge_eV": 0.257, "optical_mass_in_electron_masses": 0.36, "unscreened_plasma_energy_eV": 1.72}, "undoped_with_rigid_bands": {"fermi_level_below_the_valence_edge_eV": 0.257, "optical_mass_in_electron_masses": 0.359, "unscreened_plasma_energy_eV": 1.72, "states_at_the_fermi_level_per_eV_cm3": 4.7e+21}, "rigid_bands'_change_with_spin_orbit_coupling": {"fermi_level's_depth_eV": 0.015, "optical_mass_percent": 2}}, "band_at_the_fermi_surface": {"slope_over_the_undoped_band's": 0.96, "at_each_pair_of_k_points": [0.95, 0.97, 0.97, 0.95], "with_only_the_seven_nearest_put_down_to_the_array": 0.89, "with_the_array's_own_slowing": 0.83, "weight_kept_percent": 71, "on_the_dopant_percent": 11.0, "mostly_in_its_shell": "p", "on_the_replaced_atom_when_undoped_percent": 1.6}, "scattering_potential_for_holes_eV_ang3": 120.0}, "TASK, a meta-GGA made for band gaps": {"k_mesh": "6×6×6, shifted off Γ", "spin": "It was started with a moment, and lost it.", "outcome": "Each dopant gives 1 free hole to the host's valence band, or 7.7×10²⁰ cm⁻³.", "undoped_gap_eV": 1.024, "gap_change_eV": -0.155, "conduction_edge": {"shift_eV": 0.055, "weight_kept_percent": 98, "on_the_dopant_percent": 1.4}, "valence_edge": {"shift_eV": 0.21, "weight_kept_percent": 85, "on_the_dopant_percent": 8.3, "split_between": [{"shift_eV": -0.748, "weight_percent": 13}, {"shift_eV": 0.21, "weight_percent": 85}]}, "free_holes": {"with_the_dopant": {"fermi_level_below_the_valence_edge_eV": 0.26, "fermi_level_below_the_conduction_edge_eV": 1.129, "optical_mass_in_electron_masses": 0.34, "unscreened_plasma_energy_eV": 1.77}, "undoped_in_a_uniform_background": {"gap_change_eV": 0.017, "fermi_level_below_the_valence_edge_eV": 0.29, "optical_mass_in_electron_masses": 0.328, "unscreened_plasma_energy_eV": 1.81}, "undoped_with_rigid_bands": {"fermi_level_below_the_valence_edge_eV": 0.29, "optical_mass_in_electron_masses": 0.327, "unscreened_plasma_energy_eV": 1.81, "states_at_the_fermi_level_per_eV_cm3": 4.2e+21}}, "band_at_the_fermi_surface": {"slope_over_the_undoped_band's": 0.96, "at_each_pair_of_k_points": [0.95, 0.97, 0.97, 0.95], "with_only_the_seven_nearest_put_down_to_the_array": 0.89, "with_the_array's_own_slowing": 0.84, "weight_kept_percent": 73, "on_the_dopant_percent": 10.0, "mostly_in_its_shell": "p", "on_the_replaced_atom_when_undoped_percent": 1.6}, "scattering_potential_for_holes_eV_ang3": 130.0}, "LAK, a meta-GGA made for gaps and bonding": {"k_mesh": "6×6×6, shifted off Γ", "spin": "It was started with a moment, and lost it.", "outcome": "Each dopant gives 1 free hole to the host's valence band, or 7.7×10²⁰ cm⁻³.", "undoped_gap_eV": 1.137, "gap_change_eV": -0.17, "conduction_edge": {"shift_eV": 0.052, "weight_kept_percent": 98, "on_the_dopant_percent": 1.4}, "valence_edge": {"shift_eV": 0.222, "weight_kept_percent": 81, "on_the_dopant_percent": 9.7, "split_between": [{"shift_eV": -0.613, "weight_percent": 18}, {"shift_eV": 0.222, "weight_percent": 81}]}, "free_holes": {"with_the_dopant": {"fermi_level_below_the_valence_edge_eV": 0.219, "fermi_level_below_the_conduction_edge_eV": 1.186, "optical_mass_in_electron_masses": 0.395, "unscreened_plasma_energy_eV": 1.64}, "undoped_in_a_uniform_background": {"gap_change_eV": 0.016, "fermi_level_below_the_valence_edge_eV": 0.254, "optical_mass_in_electron_masses": 0.376, "unscreened_plasma_energy_eV": 1.69}, "undoped_with_rigid_bands": {"fermi_level_below_the_valence_edge_eV": 0.254, "optical_mass_in_electron_masses": 0.375, "unscreened_plasma_energy_eV": 1.69, "states_at_the_fermi_level_per_eV_cm3": 4.8e+21}}, "band_at_the_fermi_surface": {"slope_over_the_undoped_band's": 0.95, "at_each_pair_of_k_points": [0.94, 0.96, 0.96, 0.94], "with_only_the_seven_nearest_put_down_to_the_array": 0.85, "with_the_array's_own_slowing": 0.79, "weight_kept_percent": 67, "on_the_dopant_percent": 12.0, "mostly_in_its_shell": "p", "on_the_replaced_atom_when_undoped_percent": 1.6}, "scattering_potential_for_holes_eV_ang3": 140.0, "notes": ["The mass with the dopant is rough, and may change much with the cell, since the band keeps only 67% of its weight at the sampled k-points."]}, "agreement": "The methods agree on the number of free carriers. At the undoped lattice the gap narrows in HSE06, r²SCAN, TASK and LAK. Against the rigid bands', the optical mass changes by no more than 8% in HSE06, r²SCAN, TASK and LAK."}, "run_times": ["PBEsol relaxation of a doped cell in VASP, 6 runs (64 atoms): 175 to 336 s each on 8 vCPUs (AMD EPYC, Intel Xeon).", "r²SCAN relaxation of a doped cell in VASP, 2 runs (64 atoms): 279 to 683 s each on 16 vCPUs (AMD EPYC).", "r²SCAN relaxation of a doped cell in VASP (64 atoms): 1,057 s on 32 vCPUs (AMD EPYC).", "r²SCAN bands of the doped cell in VASP (64 atoms): 1,142 s on 16 vCPUs (AMD EPYC).", "r²SCAN stress of the doped cell in VASP (64 atoms): 1,367 s on 16 vCPUs (AMD EPYC).", "r²SCAN stress of the undoped cell in VASP (64 atoms): 514 s on 16 vCPUs (AMD EPYC).", "r²SCAN bands of the doped cell in VASP (64 atoms): 1,401 s on 32 vCPUs (AMD EPYC).", "r²SCAN bands of the undoped cell in VASP (64 atoms): 551 s on 16 vCPUs (AMD EPYC).", "r²SCAN bands of the undoped cell with carriers in a uniform background in VASP (64 atoms): 465 s on 16 vCPUs (AMD EPYC).", "TASK bands of the doped cell in VASP (64 atoms): 1,516 s on 32 vCPUs (AMD EPYC).", "TASK bands of the undoped cell in VASP (64 atoms): 495 s on 16 vCPUs (AMD EPYC).", "TASK bands of the undoped cell with carriers in a uniform background in VASP (64 atoms): 505 s on 16 vCPUs (AMD EPYC).", "LAK bands of the doped cell in VASP (64 atoms): 780 s on 32 vCPUs (AMD EPYC).", "LAK bands of the undoped cell in VASP (64 atoms): 468 s on 16 vCPUs (AMD EPYC).", "LAK bands of the undoped cell with carriers in a uniform background in VASP (64 atoms): 487 s on 16 vCPUs (Intel Xeon).", "HSE06 bands of the doped cell in VASP (64 atoms): 4,629 s on 32 vCPUs (Intel Xeon).", "HSE06 bands of the undoped cell in VASP (64 atoms): 1,573 s on 32 vCPUs (AMD EPYC).", "HSE06 bands of the undoped cell with carriers in a uniform background in VASP (64 atoms): 1,330 s on 32 vCPUs (AMD EPYC)."]}